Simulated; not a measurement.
{"formula": "Tl3NdAc2Te6", "space_group": "C2/m", "property": "refractive index and optical absorption", "method": {"name": "r²SCAN+rVV10 by independent particles, moved to HSE06's gap, without excitons, local fields, phonons or spin–orbit coupling", "program": "our DFT code", "known_error": "We have no test with 4f electrons held in the core, and in our tests on 54 other crystals with direct gaps over 1.2 eV, it missed the refractive index measured below the gap by 3% on average."}, "notes": ["If p, d or f levels of Tl and Te form a band edge, spin–orbit coupling mixes them, which can brighten a weak or forbidden transition, though not one that parity forbids, and can shrink the spread between polarisations. The 4f electrons of Nd are held in the core, so every transition from or to them is missing, and the real crystal can absorb light below these onsets.", "The onsets share the error of HSE06's gap. In our tests on six semiconductors with 4f electrons in the core, HSE06's gap was narrower than the measured one, mostly an edge of absorption, by 0.35 eV on average and by up to 0.6.", "Coordinates of k are in the reciprocal axes of the conventional cell.", "The remaining notes are on the crystal's structure and ground state.", "Nd is calculated as trivalent, with its 4f electrons held in the core, so their moment and levels are left out. Its PAW file is pslibrary's, regenerated with an added f projector that was set by agreement with VASP.", "The gap in r²SCAN+rVV10 is typically 20 to 30% too narrow, by our tests.", "With spin–orbit coupling a gap in r²SCAN+rVV10 is usually too narrow, so it needn't be nearer the real one than the gap without.", "The ground state's values with spin–orbit coupling are our DFT code's without it, plus the changes that VASP finds in r²SCAN, since our DFT code can't add it with our PAW files that hold 4f electrons in the core."], "caution": "Some of these results are doubtful; see the notes after them.", "values": {"refractive_index_at_long_wavelengths": 2.88, "electronic_permittivity": 8.27, "refractive_index_at_589_nm": 3.31, "refractive_index_at_589_nm_by_polarisation": {"perpendicular to the ab plane": 3.29, "along b": 3.31, "along a": 3.31}, "birefringence_at_long_wavelengths": 0.003, "birefringence_at_589_nm": 0.022, "abbe_number": null, "onset_of_direct_absorption_at_1_per_μm_eV": 2.38, "onset_above_band_gap_eV": 0.93, "onset_of_direct_absorption_at_10_per_μm_eV": 2.9, "direct_absorption_at_589_nm_per_μm": 0, "efficiency_of_an_ideal_solar_cell_0.5_μm_thick_by_direct_absorption_percent": 8.2}, "structure": {"cell": {"a": 8.143, "b": 14.094, "c": 8.482, "beta": 108.65}, "sites": [["Tl", "2a", 0, 0, 0], ["Tl", "4g", 0, 0.3308, 0], ["Nd", "2d", 0, 0.5, 0.5], ["Ac", "4h", 0, 0.1662, 0.5], ["Te", "4i", 0.2557, 0, 0.7315], ["Te", "8j", 0.2368, 0.3391, 0.7283]], "relaxed_in": "r²SCAN+rVV10", "starting_structure": "a calculated one from the Alexandria database"}, "ground_state": {"method": "r²SCAN+rVV10", "program": "our DFT code", "energy_above_hull_meV_per_atom": 20, "magnetic_order_without_4f_moments": "none"}, "notes_on_the_results": {"notes": ["Every transition is moved up by 0.20 eV, which makes the least direct gap 2.17 eV, as in HSE06. The band gap in HSE06 is 1.45 eV, and without phonons nothing is absorbed between the two.", "The transition across r²SCAN+rVV10's least direct gap, at the zone-boundary point k = (0, 0, 0.5), is weak: its Kane energy 2|p|²/m is 0.28 eV, as a mean over polarisations. That is summed over the 2 transitions within about 0.03 eV of the lowest. The first transition at that point whose mean Kane energy is 1 eV or more lies 0.94 eV higher.", "Some polarisation reaches 1 per μm at 2.34 eV, and at 2.42 eV all of them do, a spread of 0.08 eV. The first polarisation lies nearly perpendicular to the ab plane and the last along b, 90° apart.", "Up to 9 eV, the mean ε₂, smoothed by 0.1 eV, has a peak of 17 at 4.3 eV.", "The mean index rises by 0.5084 from 656 to 486 nm, for an Abbe number of 4.5, which doesn't count, since the crystal absorbs at or near those wavelengths.", "Sunlight (AM1.5G) offers 30.9 mA/cm² above the band gap of 1.45 eV, of which a film 500 nm thick on a mirror, with no reflection at its front, absorbs 8.0 by direct transitions. With only the radiative loss of a perfect absorber with that gap, a film's efficiency would be 8.2%. With so indirect a gap a real film also absorbs with a phonon's help, as silicon does, and could be far more efficient.", "Spin–orbit coupling, which is left out, narrows the least direct gap by an estimated 0.23 eV, and may move the onsets by as much. The absorption at 589 nm could then be much stronger.", "The remaining notes are on the crystal's structure and ground state.", "The ground state's band edges weren't searched for again with spin–orbit coupling, so its gap with that may be too wide."]}, "run_times": {"this_property": ["Our DFT code, HSE06 single point with band energies (12 atoms, 18 k-points, bands at 6 k-points): 4.0 min on 32 vCPUs (Intel Xeon).", "Our DFT code, r²SCAN+rVV10 single point with independent-particle optics, 2 runs (12 atoms, 32 k-points): 68 s (1 k-point for the optics, 55 empty bands) and 20 min (107 empty bands, k·p interpolation between the k-points) on 4 vCPUs (Intel Xeon).", "Together these used 3.5 vCPU-hours."]}}